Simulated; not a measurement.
{"formula": "Ta5Tc4Os", "space_group": "P4/mmm", "property": "Bader charges", "method": {"name": "r²SCAN, with Bader's analysis of the density", "program": "our DFT code", "known_error": "In our tests on over 100 crystals, our DFT code's and VASP's mean charges of an element differed by 0.01 e in the median, and by about 0.3 e at most, in perchlorates, where our DFT code's match a calculation with all the electrons."}, "notes": ["Sites are numbered by element in the order of the structure's list, and are given only where an element's atoms differ by 0.05 e or more.", "A Bader charge is not an oxidation state: in a salt it's usually smaller, and in an alloy it also counts how the atoms share the space.", "Our own script averages the atoms' charges, and gives any maximum of the density on a bond between two like atoms of a non-metal or metalloid to those atoms.", "Electrons between the atoms, as in an electride, count as an atom's unless the density has a maximum there.", "The values leave out spin–orbit coupling."], "values": {"mean_charges_e": {"Ta": 1.13, "Tc": -1.04, "Os": -1.5}, "charges_of_unlike_sites_e": {"Ta1": 1.07, "Ta2": 1.06, "Ta3": 1.24}, "mean_basin_volumes_Å3": {"Ta": 13.5, "Tc": 17.9, "Os": 20.2}}, "structure": {"cell": {"a": 3.169, "c": 15.87}, "sites": [["Ta", "1a", 0, 0, 0], ["Ta", "2g", 0, 0, 0.1991], ["Ta", "2g", 0, 0, 0.3972], ["Tc", "2h", 0.5, 0.5, 0.1001], ["Tc", "2h", 0.5, 0.5, 0.3007], ["Os", "1d", 0.5, 0.5, 0.5]], "relaxed_in": "r²SCAN", "starting_structure": "a calculated one from the Open Quantum Materials Database"}, "ground_state": {"method": "r²SCAN", "program": "our DFT code", "energy_above_hull_meV_per_atom": 17, "magnetic_order": "none"}, "run_times": {"this_property": ["Our DFT code, r²SCAN single point with Bader charges (10 atoms, 576 k-points): 66 s on 4 vCPUs (Intel Xeon)."]}}